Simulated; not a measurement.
{"formula": "AgSb4", "space_group": "P2_1/c", "property": "plasma frequency and Fermi velocity", "method": {"name": "r²SCAN+rVV10", "program": "The DFT code and BoltzTraP2 26.3.1", "known_error": "In our tests on 28 metals, its plasma frequencies missed the measured ones by 13% in the median and were mostly too high, most of all in the magnets Fe and FeSn, at 1.7 and 2.6 times the measured."}, "notes": ["BoltzTraP2 interpolated the bands from 1513 irreducible k-points. The sums over the Fermi surface are at 300 K, without spin–orbit coupling. The plasma frequency is Drude's, unscreened. All electrons are taken to have one mean free path λ, which isn't calculated. Correlations that make electrons heavier are left out."], "structure": {"cell": {"a": 5.976, "b": 5.999, "c": 8.319, "beta": 99.95}, "sites": [["Ag", "2a", 0, 0, 0], ["Sb", "4e", 0.1979, 0.1916, 0.7478], ["Sb", "4e", 0.3759, 0.6613, 0.0755]], "relaxed_in": "r²SCAN+rVV10", "starting_structure": "a calculated one from the Alexandria database"}, "values": {"plasma_frequency_eV": 3.04, "rms_fermi_velocity_1e5_m_per_s": 5.61, "resistivity_times_mean_free_path_1e-16_ohm_m2": 31.9, "lowest_plasma_frequency_eV": 2.78, "highest_plasma_frequency_eV": 3.38, "resistivity_times_mean_free_path_along_best_axis_1e-16_ohm_m2": 25.1, "resistivity_times_mean_free_path_along_worst_axis_1e-16_ohm_m2": 37.3}, "ground_state": {"method": "r²SCAN+rVV10", "program": "dft", "energy_above_hull_meV_per_atom": 95, "magnetic_order": "none"}, "notes_on_the_results": {"notes": ["The plasma frequency is 3.38 eV at 2° from c, 2.93 along b and 2.78 at 2° from the normal to the bc plane, with a root mean square of 3.04. On their own k-mesh, these sums have 0.33 states per eV and atom at the Fermi level.", "The resistivity times λ is 25.1 × 10⁻¹⁶ Ω m² at 4° from c, 36.4 at 4° from the normal to the bc plane and 37.3 along b, with a harmonic mean of 31.9."]}, "run_times": {"this_property": ["r²SCAN+rVV10 single point with band energies, 7 runs (10 atoms, 160 k-points): from 14 s (bands at 320 k-points) to 1.9 min (bands at 1,513 k-points) on 16 vCPUs, summing to 5.2 min.", "BoltzTraP2, band interpolation and Boltzmann transport, 4 runs (10 atoms): from 3 s (4 bands, 84 irreducible k-points) to 10 s (5 bands, 1,513 irreducible k-points) on 4 vCPUs (AMD EPYC), summing to 21 s.", "Together these used 85 vCPU-minutes."]}}